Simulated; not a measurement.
{"formula": "SrCa2Cl6", "space_group": "P-31m", "property": "Bader charges", "method": {"name": "r²SCAN+rVV10, with Bader's analysis of the density", "program": "our DFT code", "known_error": "In our tests on over 100 crystals, our DFT code's and VASP's mean charges of an element differed by 0.01 e in the median, and by about 0.3 e at most, in perchlorates, where our DFT code's match a calculation with all the electrons."}, "notes": ["A Bader charge is not an oxidation state: in a salt it's usually smaller, and in an alloy it also counts how the atoms share the space.", "Our own script averages the atoms' charges, and gives any maximum of the density on a bond between two like atoms of a non-metal or metalloid to those atoms.", "The remaining notes are on the crystal's structure and ground state.", "The gap of a halide in r²SCAN+rVV10 is typically 25 to 35% too narrow, by our tests."], "structure": {"cell": {"a": 6.973, "c": 6.171}, "sites": [["Sr", "1a", 0, 0, 0], ["Ca", "2d", "1/3", "2/3", 0.5], ["Cl", "6k", 0.3482, 0, 0.2573]], "relaxed_in": "r²SCAN+rVV10", "starting_structure": "a calculated one, made by putting other elements into a structure from the Materials Project or the Crystallography Open Database and relaxing it with the learned potential PET-OMat"}, "values": {"mean_charges_e": {"Sr": 1.66, "Ca": 1.6, "Cl": -0.81}, "mean_basin_volumes_Å3": {"Sr": 19.3, "Ca": 13.0, "Cl": 35.4}}, "ground_state": {"method": "r²SCAN+rVV10", "program": "our DFT code", "energy_above_hull_meV_per_atom": 31, "magnetic_order": "none"}, "run_times": {"this_property": ["Our DFT code, r²SCAN+rVV10 single point with Bader charges (9 atoms, 150 k-points): 15 s on 4 vCPUs (Intel Xeon)."]}}